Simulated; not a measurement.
{"formula": "C18H14F4I2N4", "space_group": "C2/m", "property": "electric field gradients and quadrupole couplings", "method": {"name": "r²SCAN+rVV10", "program": "dft", "known_error": "In our tests on 74 crystals, 83 quadrupole couplings of various elements lay typically 10% from the measured ones, and within 25% four times in five, though small ones can be far off."}, "notes": ["The gradients are for atoms at rest. Vzz is the tensor's principal value of largest size. A coupling is the size of eQVzz/h, for the isotope's tabulated quadrupole moment Q (Stone, IAEA, INDC(NDS)-0833, 2021). A site's number counts its element's sites in the structure's order.", "Spin–orbit coupling is left out, which can move the gradients at and beside I. In our tests it moved some heavy elements' by next to nothing, and Bi's in Bi₂Se₃ by over half.", "Our tests had no ²H, and no ¹⁴N in a molecule. Where water or a CH₃, NH₃ or NH₄ group turns, a measured coupling is an average, and can be far smaller.", "The remaining notes are on the crystal's structure and ground state.", "In a crystal of molecules, the gap in r²SCAN+rVV10 was typically 35 to 45% narrower than by G₀W₀ in our tests."], "structure": {"cell": {"a": 14.158, "b": 15.299, "c": 4.212, "beta": 101.19}, "sites": [["C", "4g", 0, 0.0927, 0], ["C", "4i", 0.2978, 0, 0.3255], ["C", "4i", 0.4553, 0, 0.0709], ["C", "8j", 0.0665, 0.0453, 0.8672], ["C", "8j", 0.1602, 0.422, 0.7435], ["C", "8j", 0.2015, 0.3368, 0.6674], ["H", "4i", 0.2341, 0, 0.4318], ["H", "8j", 0.1682, 0.3177, 0.4205], ["H", "8j", 0.186, 0.2852, 0.8279], ["H", "8j", 0.2789, 0.3418, 0.6788], ["N", "8j", 0.0808, 0.4221, 0.8725], ["I", "4g", 0, 0.229, 0], ["F", "8j", 0.1321, 0.0867, 0.7319]], "relaxed_in": "r²SCAN+rVV10", "starting_structure": "a measured one from the Crystallography Open Database"}, "values": {"sites": {"C1": {"Vzz_1e21_V_per_m2": -1.46, "asymmetry": 0.32}, "C2": {"Vzz_1e21_V_per_m2": 2.44, "asymmetry": 0.23}, "C3": {"Vzz_1e21_V_per_m2": 2.67, "asymmetry": 0.46}, "C4": {"Vzz_1e21_V_per_m2": 4.06, "asymmetry": 0.54}, "C5": {"Vzz_1e21_V_per_m2": 3.9, "asymmetry": 0.44}, "C6": {"Vzz_1e21_V_per_m2": 0.77, "asymmetry": 0.43}, "H1": {"Vzz_1e21_V_per_m2": 2.86, "asymmetry": 0.07, "isotope": "2H", "quadrupole_coupling_size_MHz": 0.198, "highest_NQR_line_MHz": 0.152}, "H2": {"Vzz_1e21_V_per_m2": 2.75, "asymmetry": 0.03, "isotope": "2H", "quadrupole_coupling_size_MHz": 0.19, "highest_NQR_line_MHz": 0.144}, "H3": {"Vzz_1e21_V_per_m2": 2.83, "asymmetry": 0.03, "isotope": "2H", "quadrupole_coupling_size_MHz": 0.196, "highest_NQR_line_MHz": 0.148}, "H4": {"Vzz_1e21_V_per_m2": 2.81, "asymmetry": 0.04, "isotope": "2H", "quadrupole_coupling_size_MHz": 0.194, "highest_NQR_line_MHz": 0.148}, "N": {"Vzz_1e21_V_per_m2": -9.12, "asymmetry": 0.19, "isotope": "14N", "quadrupole_coupling_size_MHz": 4.51, "highest_NQR_line_MHz": 3.59}, "I": {"Vzz_1e21_V_per_m2": 134, "asymmetry": 0.14, "Vzz_axis": "along b (towards a neighbouring C)", "isotope": "127I", "quadrupole_coupling_size_MHz": 2228, "highest_NQR_line_MHz": 666}, "F": {"Vzz_1e21_V_per_m2": 28.4, "asymmetry": 0.15}}}, "ground_state": {"method": "r²SCAN+rVV10", "program": "dft", "energy_above_hull_meV_per_atom": 336, "magnetic_order": "none"}, "notes_on_the_results": {"notes": ["By Löwdin's projections, I's p orbital along the axis of Vzz holds 0.97 electrons, and the two across it 1.92 each on average. These counts move charge from anions to cations, so they compare only between sites with like neighbours, and to about 0.03 electron. In our tests such counts followed large changes of a gradient, but not always those of about 10%.", "The remaining notes are on the crystal's structure and ground state.", "Its volume ends 9% smaller and its cell's c ends 8% shorter than in the measured structure from which it began. The calculation leaves out thermal and zero-point expansion."]}, "run_times": {"this_property": ["r²SCAN+rVV10 single point with electric field gradients (42 atoms, 112 k-points): 24 s on 16 vCPUs (Intel Xeon).", "r²SCAN+rVV10 single point (42 atoms, 112 k-points): 42 s on 16 vCPUs (Intel Xeon).", "Together these used 18 vCPU-minutes."]}}